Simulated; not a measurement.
{"formula": "CaY3Mn4O12", "space_group": "Pm", "property": "lattice thermal conductivity", "of": {"temperature_K": 300}, "method": {"name": "the phonons' Boltzmann equation with three-phonon, four-phonon and isotope scattering but none by electrons or spins, and wave-like tunnelling between branches, on forces from r²SCAN+U", "program": "The DFT code, phono3py 4.13 and FourPhonon 1.3, with our own scripts for the force constants", "known_error": "In our test on six metals, against the lattice's part in published calculations that have the electrons' scattering, three came within 15% and three were about 2 to 4 times too high, and four carbides and nitrides that we checked for their high values were 4 to 9 times too high."}, "notes": ["The crystal is taken as perfectly ordered, and any mixing of its elements on one kind of site, as in a solid solution, would usually lower the conductivity, and greatly if their masses differ widely.", "The conductivity is a mean over directions, for the perfect lattice as it is at 0 K, whether or not that survives to this temperature.", "The force constants were fitted to the forces in 142 randomly displaced supercells, without the long-range forces of Born charges, which need a gap.", "The forces are those of the ferromagnetic state that was calculated, at 0 K. Heat that the spins carry is left out, and so is their scattering of phonons. That scattering would lower the lattice's part, above all where the spins are disordered.", "The strongest bonds set the cubic forces' share, which says little of a loosely held atom.", "The carriers' medians are weighted by the heat that each mode carries, and that of the free path needn't be the product of the other two. These medians follow whichever modes still carry the heat, so more scattering can raise them.", "Branches are counted from the lowest at each wavevector.", "The phonons' mesh has 315 wavevectors, and a listed mode's share of the heat is that of all its equivalent wavevectors together. The modes nearest Γ also stand for the longer waves that the mesh misses, so their shares, and those of the lowest frequencies, depend on the mesh.", "Tunnelling between branches is in the conductivity, and is left out of the shares of the heat and of the medians.", "An element's sites are numbered in the order in which the structure lists them.", "The heat capacity and the diffusivity too are the vibrations' alone.", "The supercells' electrons are smeared by 0.2 eV, which weakens any anomaly that comes from the Fermi surface.", "Wavevectors q are in the reciprocal axes of the conventional cell.", "The remaining notes are on the crystal's structure and ground state.", "r²SCAN+U can choose the wrong magnetic order, or give one to a crystal that really has none."], "caution": "Some of these results are doubtful; see the notes after them.", "structure": {"cell": {"a": 5.276, "b": 7.477, "c": 5.611, "beta": 90.96}, "sites": [["Ca", "1a", 0.0016, 0, 0.0038], ["Y", "1a", 0.4719, 0, 0.5115], ["Y", "1b", 0.504, 0.5, 0.3708], ["Y", "1b", 0.9689, 0.5, 0.869], ["Mn", "2c", 0.4842, 0.2482, 0.9425], ["Mn", "2c", 0.9897, 0.2487, 0.4385], ["O", "1a", 0.577, 0, 0.9079], ["O", "1a", 0.8847, 0, 0.4125], ["O", "1b", 0.0901, 0.5, 0.4721], ["O", "1b", 0.3835, 0.5, 0.9726], ["O", "2c", 0.1892, 0.204, 0.7393], ["O", "2c", 0.289, 0.2043, 0.2601], ["O", "2c", 0.6969, 0.3028, 0.6297], ["O", "2c", 0.7862, 0.3066, 0.1388]], "relaxed_in": "r²SCAN+U (U = 1.7 eV on Mn)", "starting_structure": "a guess, made by putting other elements into another crystal's structure, and relaxing or resizing it with learned potentials"}, "values": {"conductivity_W_per_m_K": 4.8, "conductivity_by_axis_W_per_m_K": {"a": 4.8, "b": 5.3, "c": 4.4}, "isotopically_pure_conductivity_W_per_m_K": 4.8, "conductivity_in_100_nm_grains_W_per_m_K": 3.7, "conductivity_by_axis_within_one_100_nm_grain_W_per_m_K": {"a": 3.6, "b": 4.2, "c": 3.5}, "frequency_below_which_heat_is_carried_in_100_nm_grains_cm-1": {"50%": 89, "90%": 326}, "percent_of_heat_by_the_lowest_three_branches_in_100_nm_grains": 68, "lattice_thermal_diffusivity_mm2_per_s": 1.6, "isochoric_heat_capacity_MJ_per_m3_K": 3.0, "heat_carriers": {"median_free_path_nm": 25, "median_speed_km_per_s": 3.5, "median_lifetime_ps": 6.4, "percent_of_heat_capacity_that_carries_half_the_heat": 0.6}, "frequency_below_which_heat_is_carried_cm-1": {"50%": 76, "90%": 262}, "percent_of_heat_by_frequency_cm-1": {"0 to 50": 24, "50 to 100": 45, "100 to 150": 13, "150 to 200": 4, "200 to 250": 4, "250 to 300": 2, "300 to 350": 2, "350 to 400": 2, "over 400": 4}, "percent_of_heat_by_branch": {"1": 20, "2": 32, "3": 25, "4": 3, "5": 1, "6": 1, "7 to 60": 19}, "modes_that_carry_the_most_heat": [{"branch": 3, "at": "q = (1/9, 0, 0)", "equivalent_wavevectors": 2, "frequency_cm-1": 50, "speed_km_per_s": 7.0, "lifetime_ps": 21, "percent_of_heat": 4.5}, {"branch": 2, "at": "q = (0, 0, 1/7)", "equivalent_wavevectors": 2, "frequency_cm-1": 38, "speed_km_per_s": 4.5, "lifetime_ps": 28, "percent_of_heat": 3.2}, {"branch": 3, "at": "q = (1/9, 1/5, 0)", "equivalent_wavevectors": 4, "frequency_cm-1": 82, "speed_km_per_s": 6.7, "lifetime_ps": 7.6, "percent_of_heat": 3.2}, {"branch": 2, "at": "q = (0, 1/5, 0)", "equivalent_wavevectors": 2, "frequency_cm-1": 39, "speed_km_per_s": 4.3, "lifetime_ps": 27, "percent_of_heat": 3.0}, {"branch": 3, "at": "q = (0, 1/5, 1/7)", "equivalent_wavevectors": 4, "frequency_cm-1": 90, "speed_km_per_s": 6.7, "lifetime_ps": 6.5, "percent_of_heat": 2.8}, {"branch": 2, "at": "q = (1/9, 0, 0)", "equivalent_wavevectors": 2, "frequency_cm-1": 28, "speed_km_per_s": 4.0, "lifetime_ps": 40, "percent_of_heat": 2.8}, {"branch": 1, "at": "q = (0, 1/5, 0)", "equivalent_wavevectors": 2, "frequency_cm-1": 36, "speed_km_per_s": 4.0, "lifetime_ps": 28, "percent_of_heat": 2.8}, {"branch": 3, "at": "q = (0, 1/5, 0)", "equivalent_wavevectors": 2, "frequency_cm-1": 63, "speed_km_per_s": 6.7, "lifetime_ps": 8.2, "percent_of_heat": 2.2}], "heat_capacity_weighted_anharmonic_linewidth_percent_of_frequency": 2.4, "cubic_forces_at_classical_thermal_displacements_percent_of_harmonic": 15, "four_phonon_percent_of_heat_carrying_phonons_scattering": 4, "tunnelling_percent_of_conductivity": 16}, "ground_state": {"method": "r²SCAN+U", "program": "dft", "energy_above_hull_meV_per_atom": 2, "magnetic_order": "ferromagnetic", "kind_of_order_is_decided_in_this_method": false}, "notes_on_the_results": {"notes": ["In r²SCAN+U the crystal has no gap, or one of under 0.1 eV. Heat that electrons carry, which is most of a good metal's, is left out, and so is their scattering of phonons. In our test, InAs, InSb and black phosphorus, whose calculated gaps are under 0.1 eV, came within 13% of their measured conductivities. Cu, TiC and θ-TaN came within 15% of the lattice's part in published calculations that have that scattering, but W was 4 times as high. Al was about 2 to 3.5 times as high as published even without it. TiN, HfN, TaC and NbC, which were checked for their high values, were 4 to 9 times as high as published lattice parts.", "The conductivity would be 3% higher without four-phonon scattering, and 1% lower in the relaxation-time approximation.", "Our own correction for the longest sound waves, which phono3py's mesh samples poorly, gives 14% of the conductivity.", "The grains' walls are taken to scatter every phonon. The conductivity in grains includes 0.80 W/(m K) of tunnelling, which was calculated again with the walls' scattering added to the modes' widths. The values by axis within one grain include tunnelling.", "Tunnelling isn't calculated again for the mean values without four-phonon scattering and with one isotope of each element, but is held at 0.80 W/(m K).", "By the fitted force constants, the lowest optical mode at Γ is 118 cm⁻¹, with 61% of its kinetic energy on Y (29% on Y3 and 17% on Y1), 15% on O and 15% on Mn; and the lowest mode of the waves that double the cell, at q = (0, 1/2, 0), is 81 cm⁻¹, moving the atoms mostly along a, with 49% of its kinetic energy on Y (23% on Y2 and 22% on Y3), 26% on Mn (14% on Mn1 and 13% on Mn2) and 23% on O. A mode can be low because its atoms are heavy, so these shares needn't show which atom is held most loosely. But a separate calculation by frozen waves gave 34 cm⁻¹ for the lowest optical mode at Γ and 27 cm⁻¹ for the lowest mode of the waves that double the cell. So at least one of the two calculations is off there, and the conductivity may be too.", "A separate calculation of its harmonic spectrum, by frozen waves, found no imaginary mode at its own wavevectors.", "The remaining notes are on the crystal's structure and ground state.", "The ground state's Fermi level lies about 1.4 eV above a gap of about 0.5 eV, with 3 electrons between them for every 20 atoms.", "The crystal comes out as a metal with its U, which suits insulators: a U favours moments, and an order of charges or orbitals that would open a gap can be missed."]}, "run_times": {"this_property": ["Drawing of randomly displaced supercells: 4 s on 4 vCPUs (AMD EPYC).", "r²SCAN+U single point, 146 runs (spin-polarised): from 40 s (60 atoms, 30 k-points) to 13 min (100 atoms, 30 k-points) on 16 vCPUs, summing to 7.5 h.", "phono3py and FourPhonon, phonon Boltzmann transport with three-phonon scattering and randomly sampled four-phonon processes, after a fit of force constants to given forces (20 atoms, 315 three-phonon q-points): 10 min on 16 vCPUs (AMD EPYC).", "Together these used 122 vCPU-hours."]}}